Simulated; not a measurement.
{"formula": "C2H2O4", "space_group": "Pbca", "property": "band gap", "method": {"name": "HSE06, without phonons or spin–orbit coupling, but for the values that name the coupling", "program": "dft", "known_error": "In our tests on crystals of molecules or rare-gas atoms, HSE06's gap was 2 to 4.6 eV narrower than our G₀W₀'s and 3.8 narrower than one measured band gap, though 0.3 above one edge of absorption."}, "structure": {"cell": {"a": 6.01, "b": 7.546, "c": 6.353}, "sites": [["C", "8c", 0.0826, 0.0585, 0.0606], ["H", "8c", 0.152, 0.1943, 0.5995], ["O", "8c", 0.0422, 0.2254, 0.0293], ["O", "8c", 0.2302, 0.504, 0.6691]], "relaxed_in": "r²SCAN+rVV10", "starting_structure": "a measured one from the Crystallography Open Database"}, "values": {"band_gap_eV": 4.96, "gap_type": "direct", "valence_top_at": "Γ", "conduction_bottom_at": "Γ", "least_direct_gap_eV": 4.96, "band_gap_with_spin_orbit_eV": 4.96}, "ground_state": {"method": "r²SCAN+rVV10", "program": "dft", "energy_above_hull_meV_per_atom": 95, "band_gap_eV": 3.62, "magnetic_order": "none"}, "notes_on_the_results": {"notes": ["Spin–orbit coupling doesn't change the gap in r²SCAN on this structure, and so is taken not to change HSE06's.", "The remaining notes are on the crystal's structure and ground state.", "Its volume ends 8% smaller than in the measured structure from which it began. The calculation leaves out thermal and zero-point expansion."]}, "run_times": {"this_property": ["HSE06 single point with band energies (32 atoms, 3×3×3 k-mesh, bands at 7 k-points): 15 s on 16 vCPUs (AMD EPYC).", "r²SCAN single point (32 atoms, 36 k-points): 10 s on 4 vCPUs (Intel Xeon).", "r²SCAN single point (32 atoms, 150 k-points): 7 s on 16 vCPUs (AMD EPYC).", "r²SCAN single point with band energies (32 atoms, 36 k-points, bands at 72 k-points): 8 s on 16 vCPUs (AMD EPYC).", "r²SCAN single point with band energies (32 atoms, 36 k-points, bands at 4 k-points): 8 s on 4 vCPUs (Intel Xeon).", "r²SCAN+SOC single point with band energies (32 atoms, 36 k-points, with a search for the band edges over many further k-points): 11 s on 16 vCPUs (AMD EPYC).", "Together these used 12 vCPU-minutes.", "Of these, the runs added for a study of the band edges with spin–orbit coupling (methods run: r²SCAN, r²SCAN+SOC) used 8.1 vCPU-minutes.", "A calculation may also rest on runs that weren't added for it."]}}